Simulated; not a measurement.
{"formula": "CoMn2SiO4", "space_group": "Cm", "property": "orbital make-up of the electronic states", "method": {"name": "r²SCAN+U (U = 2.3 eV on Co and 1.7 eV on Mn), with Löwdin's projections of the states", "program": "our DFT code", "known_error": "In our tests on eleven compounds of Cr to Ni, VASP's U, which acts on other orbitals than our DFT code's, gave the d states 1 to 9 points more of the valence edge, in one made the lowest empty state another band's, and moved the d states' centre up by up to 0.4 eV and the anion's p down by up to 0.6 in the five where those were compared, while another choice of orbitals often changes a share by 10 to 60% of itself."}, "notes": ["Our DFT code projects the states on free atoms' orbitals, made orthogonal by Löwdin's method, and our own script averages over energy, so counts and shares are approximate.", "A shell's centre is the mean energy of the middle 80% of its filled states, over all its element's atoms, and its marks are the means around their 10% and 90% points. Its count includes its share of the bonds, so a formally empty shell has one too.", "What a shell has below the lowest energy that is counted, as in the 2s bands of N, O and F, is left out, so its count can be short.", "Energies are from the valence-band top, and states are counted down to −12 eV. A shell may have gaps between its marks, so its centre is a mean and needn't be a level. Weight in a distant band can pull a mark far out, and the centre too.", "The U lowers the filled states of the shell that it acts on and raises the empty ones, so these figures depend on its size.", "The shares of the highest filled and the lowest empty state are means over any states that are degenerate with them. Those within 0.3 eV can differ, since a flatter band nearby can outweigh that state.", "The remaining notes are on the crystal's structure and ground state.", "In our tests on oxides, the gap in r²SCAN with a U missed measured ones by 0.5 eV on average, and was about as often too wide as too narrow.", "r²SCAN+U can choose the wrong magnetic order, or give one to a crystal that really has none."], "caution": "Some of these results are doubtful; see the notes after them.", "values": {"filled_shells": {"Co 3d": {"electrons_per_atom": 7.9, "centre_eV": -1.29, "lower_mark_eV": -3.5, "upper_mark_eV": -0.5}, "Mn 3d": {"electrons_per_atom": 5.3, "centre_eV": -3.77, "lower_mark_eV": -6.4, "upper_mark_eV": -2.1}, "Si 3p": {"electrons_per_atom": 0.9, "centre_eV": -7.26, "lower_mark_eV": -8.0, "upper_mark_eV": -3.7}, "O 2p": {"electrons_per_atom": 5.2, "centre_eV": -5.95, "lower_mark_eV": -8.3, "upper_mark_eV": -3.2}}, "shares_within_0.3_eV_of_the_valence_band_top_percent": {"Mn 3d": 26, "O 2p": 15, "Co 3d": 14, "Si 3p": 2, "the rest": 44}, "shares_within_0.3_eV_of_the_conduction_band_bottom_percent": {"Mn 3d": 19, "O 2p": 11, "Co 3d": 7, "Si 3p": 1, "the rest": 61}, "shares_of_the_highest_filled_state_percent": {"Mn 3d": 28, "O 2p": 17, "Co 3d": 10, "Si 3p": 2, "the rest": 43}, "shares_of_the_lowest_empty_state_percent": {"O 2p": 15, "Mn 3d": 4, "Co 3d": 3, "Si 3p": 1, "the rest": 78}}, "structure": {"cell": {"a": 7.141, "b": 6.861, "c": 5.102, "beta": 128.57}, "sites": [["Co", "2a", 0, 0, 0], ["Mn", "4b", 0.0754, 0.2159, 0.6561], ["Si", "2a", 0.5806, 0, 0.1504], ["O", "2a", 0.5943, 0, 0.4814], ["O", "2a", 0.8579, 0, 0.2771], ["O", "4b", 0.4464, 0.1927, 0.9133]], "relaxed_in": "r²SCAN+U (U = 2.3 eV on Co and 1.7 eV on Mn)", "starting_structure": "a calculated one from the Alexandria database"}, "ground_state": {"method": "r²SCAN+U", "program": "our DFT code", "energy_above_hull_meV_per_atom": 372, "magnetic_order": "antiferromagnetic"}, "notes_on_the_results": {"notes": ["The rest of the states lies in shells that aren't named, such as most elements' outer s, or in no orbital, as between the atoms. At the valence-band top and conduction-band bottom it is so large that the named shells are a poor description. Most metals' empty p shells aren't projected on, so their neighbours' counts and shares take in part of that weight.", "The remaining notes are on the crystal's structure and ground state.", "The crystal's relaxation began in space group Fmm2 with 8 atoms in the primitive cell, and didn't keep that symmetry.", "The lowest calculated mixture of competing phases rests on the fitted energy of Co, with which that metal's compounds are usually off by 0.1 eV for each of its atoms, and seldom by over 0.3. Alloys and other metal-rich compounds of Co are left out in r²SCAN+U, and one of them might lower the mixture.", "The pattern of the opposed spins is in doubt, since the order that was lowest in rougher runs seems to lack a change of structure by which the ground state gained.", "Against the structure on which the magnetic orders were first compared, the lowest one's relaxation strains the crystal by up to 5.1% and shifts atoms by up to 0.46 Å."]}, "run_times": {"this_property": ["Our DFT code, r²SCAN+U single point with density of states (16 atoms, 144 k-points, 968-point k-mesh for the density of states, spin-polarised): 79 s on 16 vCPUs (AMD EPYC)."]}}